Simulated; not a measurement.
{"formula": "Rb2AsH", "space_group": "Cmcm", "property": "electric field gradients and quadrupole couplings", "method": {"name": "r²SCAN+rVV10", "program": "dft", "known_error": "In our tests on 74 crystals, 83 quadrupole couplings of various elements lay typically 10% from the measured ones, and within 25% four times in five, though small ones can be far off."}, "notes": ["The gradients are for atoms at rest. Vzz is the tensor's principal value of largest size. A coupling is the size of eQVzz/h, for the isotope's tabulated quadrupole moment Q (Stone, IAEA, INDC(NDS)-0833, 2021).", "Our tests had no ²H.", "The remaining notes are on the crystal's structure and ground state.", "The gap in r²SCAN+rVV10 is typically 20 to 30% too narrow, by our tests."], "values": {"sites": {"Rb": {"Vzz_1e21_V_per_m2": -0.69, "asymmetry": 0.39, "isotope": "87Rb", "quadrupole_coupling_size_MHz": 2.24, "highest_NQR_line_MHz": 1.15}, "As": {"Vzz_1e21_V_per_m2": 28.4, "asymmetry": 0.0, "Vzz_axis": "along b (towards a neighbouring H)", "isotope": "75As", "quadrupole_coupling_size_MHz": 214, "highest_NQR_line_MHz": 107}, "H": {"Vzz_1e21_V_per_m2": 1.41, "asymmetry": 0.0, "isotope": "2H", "quadrupole_coupling_size_MHz": 0.097, "highest_NQR_line_MHz": 0.073}}}, "structure": {"cell": {"a": 8.435, "b": 7.905, "c": 8.433}, "sites": [["Rb", "8e", 0.2493, 0, 0], ["As", "4c", 0, 0.2528, 0.25], ["H", "4c", 0, 0.0576, 0.25]], "relaxed_in": "r²SCAN+rVV10", "starting_structure": "a guess, made by putting other elements into another crystal's structure, and relaxing or resizing it with learned potentials"}, "ground_state": {"method": "r²SCAN+rVV10", "program": "dft", "energy_above_hull_meV_per_atom": 0, "magnetic_order": "none"}, "notes_on_the_results": {"notes": ["By Löwdin's projections, As's p orbital along the axis of Vzz holds 1.00 electrons, and the two across it 1.73 each on average. These counts move charge from anions to cations, so they compare only between sites with like neighbours, and to about 0.03 electron. In our tests such counts followed large changes of a gradient, but not always those of about 10%."]}, "run_times": {"this_property": ["r²SCAN+rVV10 single point with electric field gradients (8 atoms, 150 k-points): 18 s on 4 vCPUs (Intel Xeon).", "r²SCAN+rVV10 single point (8 atoms, 150 k-points): 24 s on 4 vCPUs (Intel Xeon).", "Together these used 2.8 vCPU-minutes."]}}